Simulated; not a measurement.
{"formula": "Mg5Ir3", "space_group": "Cmmm", "property": "Mössbauer parameters", "of": {"nucleus": "193Ir"}, "method": {"name": "r²SCAN", "program": "dft", "known_error": "These runs use's own PAW data, which differ from the ground state's."}, "notes": ["Spin–orbit coupling is left out, which can move the gradients at and beside Ir. In our tests it moved some heavy elements' by next to nothing, and Bi's in Bi₂Se₃ by over half."], "caution": "Some of these results are doubtful; see the notes after them.", "values": {"sites": {"Ir1": {"isomer_shift_mm_per_s": 0.23, "quadrupole_splitting_mm_per_s": 1.54, "Vzz_1e21_V_per_m2": 9.59, "asymmetry": 0.52, "Vzz_axis": "along a"}, "Ir2": {"isomer_shift_mm_per_s": -0.31, "quadrupole_splitting_mm_per_s": 0.69, "Vzz_1e21_V_per_m2": 4.49, "asymmetry": 0.13, "Vzz_axis": "along b"}}, "mean_isomer_shift_mm_per_s": -0.13}, "structure": {"cell": {"a": 6.372, "b": 8.843, "c": 4.434}, "sites": [["Mg", "2a", 0, 0, 0], ["Mg", "4e", 0.25, 0.25, 0], ["Mg", "4h", 0.273, 0, 0.5], ["Ir", "2b", 0.5, 0, 0], ["Ir", "4j", 0, 0.2391, 0.5]], "relaxed_in": "r²SCAN", "starting_structure": "a calculated one from the Alexandria database"}, "ground_state": {"method": "r²SCAN", "program": "dft", "energy_above_hull_meV_per_atom": 70, "magnetic_order": "none"}, "notes_on_the_results": {"notes": ["The parameters are for atoms at rest. Velocities are for the γ ray of 73 keV. The splitting has the sign of eQVzz, for the ground level's tabulated quadrupole moment Q of +751 mb (Stone, IAEA, INDC(NDS)-0833, 2021). A site's number counts its element's sites in the structure's order.", "At Ir2, a coarser mesh of k-points changes the quadrupole splitting by 0.04 mm/s.", "By Löwdin's projections in the DFT code, Ir1's d orbitals hold 8.77 electrons, and dxy + dx²−y² − (dxz + dyz)/2 − dz² is −0.13, with z along the axis of Vzz; Ir2's d orbitals hold 8.67 electrons, and dxy + dx²−y² − (dxz + dyz)/2 − dz² is −0.04, with z along the axis of Vzz. These counts move charge from anions to cations, so they compare only between sites with like neighbours, and to about 0.03 electron. A positive imbalance makes Vzz more positive, but uneven p orbitals, which aren't counted, often outweigh it.", "The isomer shift is against Ir metal, from the density at the nucleus by a straight line that is fitted to the measured shifts of 7 sites. So few sites make the known error itself unsure, and five of them are complex ions, which we calculated in salts of our own choice."]}, "run_times": {"this_property": ["r²SCAN single point with electric field gradients (8 atoms, 3,380 k-points): 86 s on 4 vCPUs (Intel Xeon).", "r²SCAN single point with electric field gradients on a coarser k-mesh as a check (8 atoms, 1,400 k-points): 57 s on 4 vCPUs (Intel Xeon).", "r²SCAN single point (8 atoms, 672 k-points): 25 s on 4 vCPUs (Intel Xeon).", "Together these used 11 vCPU-minutes."]}}